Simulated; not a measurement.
{"formula": "TiTaN2", "space_group": "P4/mmm", "property": "dilute substitutional solute", "of": {"solute": "P"}, "method": {"name": "r²SCAN supercell, relaxed in a fixed cell and corrected for its strain", "program": "dft", "known_error": "In pure non-magnetic metals, plain r²SCAN missed 22 measured heats of solution by 0.13 eV on average and up to 0.5, 32 changes of volume by 0.6 Å³ and up to 3.8, with transition metals' the worst, and 18 bindings with a vacancy by 0.07 eV and up to 0.2, and all three heats at saturation were 0.3 to 0.7 eV too high; no compound was checked."}, "notes": ["One atom of P took the place of one of N or Ta or Ti in a supercell of 72 atoms that repeats every 9.6 Å, and the atoms were relaxed in the fixed cell. Each of four unlike sites was calculated.", "No site between the atoms was calculated. Each relaxation kept its starting symmetry, so a lower form with less would have been missed. Zero-point motion and the entropy of vibrations are left out.", "An element's sites are numbered in the order in which the structure lists them.", "The values leave out spin–orbit coupling."], "caution": "Some of these results are doubtful; see the notes after them.", "structure": {"cell": {"a": 3.061, "c": 4.31}, "sites": [["Ti", "1a", 0, 0, 0], ["Ta", "1d", 0.5, 0.5, 0.5], ["N", "1b", 0, 0, 0.5], ["N", "1c", 0.5, 0.5, 0]], "relaxed_in": "r²SCAN", "starting_structure": "an ordered model of a disordered alloy, made by putting other elements into a structure from the Materials Project or the Crystallography Open Database and relaxing it with the learned potential PET-OMat"}, "values": {"replaces": "N", "site": ["N", "1c", 0.5, 0.5, 0], "heat_of_solution_from_its_element_eV": 1.26, "chemical_potential_of_the_replaced_atom_for_that_heat_from_its_element_eV": -2.33, "heat_of_solution_at_saturation_eV": 2.92, "change_of_volume_Å3_per_solute_atom": 10.7}, "ground_state": {"method": "r²SCAN", "program": "dft", "energy_above_hull_meV_per_atom": 154, "magnetic_order": "none"}, "notes_on_the_results": {"notes": ["Its heat of solution on N2 is 1.26 eV, counted from black P (space group Cmce; measured enthalpies usually start from red P or else from white P, which lies higher). That is for the growth of the host that favours the solute most, with a chemical potential, counted from the element at 0 K, of −2.33 eV for N, in equilibrium with solid TiN from the Materials Project and solid Ta₂N from the Materials Project. It would be 1.53 eV on N1, 2.98 eV on Ta and 3.55 eV on Ti, in the growth that favours each. So those differences aren't site preferences. In a growth in which the host is poorest in N, the P prefers the site of N2 to that of Ta by 2.90 eV. In a growth in which the host is poorest in Ta, the P prefers the site of N2 to that of Ta by 0.55 eV. In a growth in which the host is poorest in Ti, the P prefers the site of N2 to that of Ta by 0.55 eV. At saturation the heat on N2 is 2.92 eV, with chemical potentials, counted from the elements at 0 K, of −0.49 eV for P and −1.15 eV for N, in equilibrium with solid TiN from the Materials Project and solid TaP from the Materials Project. The higher that is, the less dissolves. The host lies 154 meV per atom above its competing phases, which set the chemical potentials. Its own atoms' are on average that much higher, and one element's may be several times that, which would shift the heats.", "Relaxing moves the nearest atoms: 2 Ta by 0.22 Å outwards on average; 4 Ti by 0.20 Å outwards on average. By the cell's stress and the host's bulk modulus, each atom of P would swell the crystal by 10.7 Å³, or 106% of a mean atom's volume. For the fixed cell's strain, 0.10 eV has been taken off its energy there. For so large a misfit, larger cells changed the heats by up to 0.2 eV in our tests. No moment was put on the solute."]}, "run_times": {"this_property": ["Choice of a supercell: 3 s on 16 vCPUs (AMD EPYC).", "r²SCAN single point, 15 runs: from 15 s (4 atoms, 3,888 k-points) to 3.0 min (72 atoms, 6×6×6 k-mesh) on 16 vCPUs (AMD EPYC), summing to 27 min.", "r²SCAN relaxation in a fixed cell, 8 runs (72 atoms, 3×3×3 k-mesh): from 58 s (6 steps) to 2.1 min (13 steps) on 16 vCPUs (AMD EPYC), summing to 13 min.", "Together these used 11 vCPU-hours.", "Its runs, timed or not, include those on the perfect crystal, but not any shared ones behind its elements' energies and its competing phases."]}}